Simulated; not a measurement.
{"property": "adsorption energy", "adsorbate": "AlCl3", "adsorbate_name": "aluminium trichloride", "adsorbate_formula": "AlCl3", "surface": "a free monolayer of MoSe₂", "series": ["Adsorption of the methylaluminium chlorides on a free monolayer of MoSe₂, changing the number of Cl", "Adsorption of compounds of Al on a free monolayer of MoSe₂, changing the ligands", "Adsorption of AlCl3 on layered materials, changing the material"], "definition": "The energy of the slab with one adsorbate, less those of the relaxed clean slab and the free adsorbate, so that a negative one means binding. It has no zero-point, thermal or spin–orbit term.", "method": "Plane-wave PAW DFT, with a dipole correction and Gaussian smearing of 0.01 eV, extrapolated to none. r²SCAN+rVV10 relaxed the slabs at a cutoff of 570 eV with a shifted 2×2 mesh. rev-vdW-DF2, RPBE-D3, HSE06-D3 and ωB97M-V are self-consistent single points on those structures, at 510 eV (570 for ωB97M-V). D3 is the dftd3 library's, with zero damping for RPBE and Becke–Johnson damping for HSE06. The free adsorbate is in a box, at Γ. The DFT code's cutoffs are the middle of a smooth edge, and its single points have its search for lower electronic states. The slab's runs have no spin, and that with the adsorbate was tested for a magnetic state.", "slab": "The sheet has the bulk crystal's lattice, and one atom is held so that it can't drift. Its cell has 32 Se and 16 Mo, and one adsorbate on one side, which is 0.66 per nm².", "search": "The learned potential PET-MAD with D3 and another learned potential proposed poses from 208 starts and 48 further moves. DFT took a few steps in 8 trials, and went on to relax 3. The search was for the whole molecule, and didn't look for its reactions, whose products may lie much lower. Starts were put in contact, so a barrier may lie between the gas and a structure here.", "known_errors": "Against 9 measured energies of hydrocarbons, N₂ and CO on graphite or graphene, r²SCAN+rVV10 passed our check. It missed them by 0.01 eV on average (3% of their mean), and changes between like cases by 0.02 eV (7%). The other methods' errors in the energies were 6% in rev-vdW-DF2 and 6% in RPBE-D3. None of those adsorbates had Al or Cl, so this case counts as unchecked. In 76 adsorptions of molecules on silicon and, less often, its oxide and nitride, mostly weak ones, the mean differences from our values corrected to CCSD(T) were 8% (0.05 eV) for r²SCAN+rVV10, 10% for rev-vdW-DF2, 12% for ωB97M-V, 15% for RPBE-D3 and 17% for HSE06-D3. In 70 random cases, two searches that were at least as thorough as this one differed by over 0.05 eV in five (by up to 1.2 eV, or about 50%), and in a sixth only one of them found a minimum with the molecule whole. So a lower structure is missed in a few per cent or more. In 25 cases, 1.3 to 2 times the area moved the energy by 0.02 eV on average (1%), and 0.19 at most. In 27 cases on nine crystalline faces, a slab half as thick again moved it by 0.01 eV on average (1%) and 0.08 at most, but on rutile TiO₂(110) the thickness moved it by up to 0.3 eV (12%).", "notes": ["The energies count from a single molecule, but its vapour can be largely dimers or larger clusters, from which it would bind less strongly."], "adsorption_energy_eV": {"r²SCAN+rVV10": -0.78, "rev-vdW-DF2": -0.71, "RPBE-D3": -0.85, "HSE06-D3": -1.15, "ωB97M-V": -0.84}, "agreement": "The 5 functionals agree on the sign. They span 0.44 eV, or 56% of r²SCAN+rVV10's value.", "the_same_from_half_of_Al2Cl6_eV": {"r²SCAN+rVV10": -0.06, "rev-vdW-DF2": -0.08, "RPBE-D3": -0.28, "HSE06-D3": -0.43, "ωB97M-V": -0.16}, "log10_of_the_desorption_rate_per_s": {"about": "Only an estimate, which takes the binding energy for the barrier. Its prefactor of 1e16 per second is assumed, and could be off by two or three powers of ten. Each 0.1 eV of error in the energy is about another, and r²SCAN+rVV10 mostly binds too strongly, so the true rate is probably higher, and may lie outside the range. A reaction may come first.", "150 °C": {"r²SCAN+rVV10": 7, "range_over_the_functionals": [2, 8]}, "300 °C": {"r²SCAN+rVV10": 9, "range_over_the_functionals": [6, 10]}}, "in_r²SCAN+rVV10": {"geometry": {"about": "A bond here is a distance within 0.4 Å of the sum of two covalent radii, or 0.3 Å with H.", "binding": "Its Al is bonded to 1 Se of the surface.", "bonds_to_the_surface": {"adsorbate Al (which had bonds to 3 Cl) to surface Se (which had bonds to 3 Mo)": {"ang": [2.65], "bond_index_ICOBI": [0.41]}}, "height_of_its_lowest_Al_over_the_outermost_Se_ang": 2.66, "its_most_changed_bonds_free_and_adsorbed_ang": {"Al–Cl": [[2.066, 2.098], [2.066, 2.098], [2.066, 2.098]]}, "angles_free_and_adsorbed_deg": {"at its bonded Al": [[120.0, 120.0, 120.0], [116.4, 116.4, 116.4]]}, "largest_move_in_the_slab_but_for_H_ang": {"Se": 0.05}, "shortest_distance_to_its_periodic_images_ang": 9.66}, "parts_of_the_energy_eV": {"straining_the_slab": 0.02, "straining_the_adsorbate": 0.28, "joining_the_two_in_those_shapes": -1.08}, "rVV10's_term_within_the_whole_eV": -0.35, "bader_charges_e": {"net_on_the_adsorbate's_atoms": -0.02, "at_its_closest_bonds_before_and_after": {"adsorbate Al (which had bonds to 3 Cl)": [2.44, 2.44], "surface Se (which had bonds to 3 Mo)": [-0.54, -0.77]}}, "dipole_of_the_free_adsorbate_debye": 0.0, "shift_of_the_vacuum_level_on_adsorption_eV": 0.64, "vibrations": {"about": "Harmonic and unscaled. The slab is fixed but for atoms bonded to the adsorbate (unless 6.5 or more times as heavy as their partner), so some modes are partly the slab's. The zero-point change is with all of it fixed. The adsorbed list has only modes with over 12% of their kinetic energy on the adsorbate. Modes against the surface are rough, and those under 100 cm⁻¹ aren't listed.", "free_per_cm": [626, 624, 385, 200, 146, 145], "adsorbed_per_cm": [568, 568, 377, 238, 197, 146, 145], "change_of_zero_point_energy_on_adsorption_eV": 0.02}, "other_relaxed_structures": [{"binding": "No atom of it is within bonding distance of the surface, and it has no ordinary hydrogen bond.", "energy_from_the_same_zero_eV": -0.47}], "structure": {"about": "In Å, from the slab's nearest atom, with z along the outward normal.", "cell_ang": [[13.222, 0.0, 0.0], [-6.611, 11.45, 0.0], [0.0, 0.0, 24.0]], "adsorbate": ["Al 0.00 0.00 2.65", "Cl 0.00 -2.06 3.06", "Cl 1.78 1.03 3.06", "Cl -1.78 1.02 3.06"], "nearest_atoms_of_the_slab": ["Se 0.00 0.00 0.00", "Se 1.67 -2.88 0.00", "Se 3.33 0.00 0.00", "Se -1.67 -2.88 -0.01", "Se -3.33 -0.01 -0.01", "Se 1.66 2.89 -0.01", "Se -1.66 2.89 -0.01", "Mo 0.00 -1.93 -1.64", "Mo 1.67 0.97 -1.64", "Mo -1.67 0.97 -1.64"]}}, "orbital_levels_from_the_vacuum_eV": {"about": "A thin slab's edges differ from a thick crystal's, and may be those of either face. An empty level within 1.2 eV of the vacuum is left out.", "r²SCAN+rVV10": {"clean_slab_over_the_whole_zone": {"highest_filled": -5.58, "lowest_empty": -4.02}, "free_adsorbate": {"highest_filled": -8.32, "lowest_empty": -1.8}, "with_the_adsorbate_on_the_mesh": {"highest_filled": -6.26, "lowest_empty": -4.62, "shares_of_those_on_the_adsorbate": [0.0, 0.0]}}, "HSE06": {"clean_slab_over_the_whole_zone": {"highest_filled": -5.73, "lowest_empty": -3.82}, "free_adsorbate": {"highest_filled": -9.01, "lowest_empty": -1.85}, "with_the_adsorbate_on_the_mesh": {"highest_filled": -6.44, "lowest_empty": -4.44, "shares_of_those_on_the_adsorbate": [0.0, 0.0]}}}, "runs_below": "They are those on the slab with its adsorbate, and any that ran out of memory. The references' had like inputs, and are left out with their warnings. The first steps were stopped after six on purpose, which the DFT code can call a failure.", "run_times": ["relaxations with a learned potential, and not DFT (52 atoms): 16 s on one shared H100.", "search for poses with the learned potential PET-MAD-S 1.6.0 and D3 (52 atoms): 610 s on 16 vCPUs (AMD EPYC).", "r²SCAN+rVV10 first steps from several poses in the DFT code, 2 runs (52 atoms): 536 to 844 s each on 8 vCPUs (AMD EPYC).", "r²SCAN+rVV10 relaxation (52 atoms): 89 s on 8 vCPUs (AMD EPYC).", "r²SCAN+rVV10 forces at displaced structures, for vibrations, in the DFT code (52 atoms): 2,839 s on 8 vCPUs (AMD EPYC).", "r²SCAN+rVV10 single point, 3 runs (52 atoms): 423 to 663 s each on 16 vCPUs (AMD EPYC).", "rev-vdW-DF2 and RPBE single points (52 atoms): 110 s on 8 vCPUs (AMD EPYC).", "HSE06 single point (52 atoms): 22 s on one H200.", "ωB97M-V single point (52 atoms): 58 s on one H200."]}